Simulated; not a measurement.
{"formula": "SrNH", "space_group": "Pnma", "property": "point defect", "of": {"defect": "H vacancy"}, "method": {"name": "r²SCAN supercell at one k-point, searched from several starting structures in PBEsol, corrected for its size, and set against HSE06's band edges", "program": "VASP 6.6.1, with our DFT code for the band edges and the permittivity, and pydefect 0.10.1 for the correction"}, "notes": ["Each charge's spin was chosen at a k-point that splits degenerate levels, and in PBEsol unless another came close there, so a higher one may be the true one. Only the nearest neighbours are listed, so longer bonds may be left out. HSE06 often makes so wide a gap too narrow, by a few tenths of an eV or, in the widest, by over 2 eV, so levels may lie further from one edge or both than is given, and one just inside the true gap may be missed. The edges' error also passes into the formation energies of charged states, and of those with a shallow or localised carrier.", "The remaining notes are on the crystal's structure and ground state.", "The gap in r²SCAN is typically 20 to 30% too narrow, by our tests."], "caution": "The crystal's structure or ground state is in some doubt; see the notes after the results.", "structure": {"cell": {"a": 7.535, "b": 3.945, "c": 5.6}, "sites": [["Sr", "4c", 0.1472, 0.25, 0.1918], ["N", "4c", 0.1156, 0.25, 0.7371], ["H", "4c", 0.018, 0.25, 0.6084]], "relaxed_in": "r²SCAN", "starting_structure": "a calculated one from the Materials Project"}, "values": {"host_band_gap_eV": 3.17, "stable_charges": [3, 2, 0, -1], "transition_levels": [{"charges": "+3/+2", "above_valence_band_eV": 1.01, "below_conduction_band_eV": 2.16}, {"charges": "+2/0", "above_valence_band_eV": 1.11, "below_conduction_band_eV": 2.06}, {"charges": "0/-1", "above_valence_band_eV": 1.17, "below_conduction_band_eV": 2.0}], "formation_energy_with_fermi_level_at_valence_band_top_eV": {"+3": -2.0, "+2": -0.99, "+1": 0.8, "0": 1.23, "-1": 2.4}, "formation_energy_with_fermi_level_in_mid_gap_eV": 0.82, "growth_for_these_energies": {"favours_the_defect": "most", "chemical_potentials_from_elements_at_0_K_eV": {"H": -0.83}, "in_equilibrium_with": ["N₂ gas at 1000 K and 1 bar", "solid Sr₂NH from the Materials Project"]}, "opposite_growth": {"chemical_potentials_from_elements_at_0_K_eV": {"H": -0.71}, "in_equilibrium_with": ["H₂ gas at 1000 K and 1 bar"], "adds_to_formation_energy_eV": 0.12}, "unpaired_electrons": {"+3": 2, "+2": 1, "0": 1, "-1": 0}, "capture_of_a_carrier": {"charge_before": 0, "captures": "electron", "zero_phonon_line_eV": 2.0, "relaxation_energy_eV": 0.77, "mean_phonon_energy_meV": 46, "huang_rhys_factor": 16.7, "classical_barrier_to_nonradiative_capture_eV": 0.49, "emission_peak_if_radiative_eV": 1.23, "emission_width_at_300_K_eV": 0.53}}, "ground_state": {"method": "r²SCAN", "program": "our DFT code", "energy_above_hull_meV_per_atom": 0, "magnetic_order": "none"}, "notes_on_the_results": {"notes": ["Charges from +3 to −1 were calculated, in a supercell of 72 atoms whose images lie 10.2 Å apart. There, at one mean-value k-point, away from Γ, VASP relaxed about 23 defect structures with PBEsol, and then, with r²SCAN, the best at each charge that the defect held. A relaxation stops, often at its first step in the second functional, once it is predicted to gain under 4 meV more in the first or 8 meV in the second, and that gain is counted. One that runs out of steps may have up to 50 meV left. The size correction (after Kumagai and Oba) uses a static permittivity of 18 to 45 by axis.", "Aligned by the mean electrostatic potential, HSE06's valence-band top lies 0.55 eV below r²SCAN's, and its conduction-band bottom 0.23 eV above r²SCAN's, whose gap is 2.38 eV with the supercell's settings. Unless it is said below, a deep level stays put while those edges move, so its depth changes by that edge's shift.", "The level (+2/0) takes more than one electron at once (negative U), and there the charge +1 lies 0.68 eV higher.", "At a charge of −1, its nearest N (at first 1.03 Å away) moves about 0.05 Å inwards. At a charge of 0, with one unpaired electron and 86% of the atoms' spin on one N, its nearest N (at first 1.03 Å away) moves by under 0.05 Å on average. At a charge of +2, with one unpaired electron and 79% of the atoms' spin on two N, one N atom nearby moves 3.1 Å, into the empty site, and then has 1 N at 1.26 Å. At a charge of +3, with two unpaired electrons and 86% of the atoms' spin on two N, one N atom nearby moves 2.4 Å, into the empty site, and then has 1 N at 1.28 Å.", "At a charge of 0 the defect can capture an electron from the conduction-band bottom, which frees 2.00 eV. The atoms then move, by 2.3 amu^½ Å in mass-weighted distance, and give 0.77 eV to phonons, so the emission peaks at 1.23 eV. Of that relaxation, 0.39 eV is the correction for the cell's size, mostly for the ions' polarisation beyond it. The motion and its forces are only those within the cell. By the forces that set off that motion, the phonons' mean energy is 46 meV, and so the Huang–Rhys factor is 17. That makes the band 0.45 eV wide at half its height in the cold, and 0.53 eV at 300 K. The two states' parabolas cross 0.49 eV up, which is the classical barrier to capture without light. Any error in HSE06's gap passes into these energies. Stiff modes rule the phonons' mean energy, so the Huang–Rhys factor is a lower bound. In our tests in GaN, this method's emission peaks were 0.15 to 0.9 eV too low.", "Where this defect's charge is +3 or +2, an atom has left its site, or a carrier lies some way off, so the defect has no clear centre. The size correction's point charge is then put at whichever of several places, among the defect's parts, makes the correction largest. One point charge describes so extended a defect only roughly, so those energies and their levels are less sure.", "H₂ and N₂ are taken as no richer than at 1000 K and 1 bar, and all else is at 0 K. With the Fermi level less than 0.67 eV above the valence-band top, or less than 0.77 eV below the conduction-band bottom, its energy is below zero, so it would form until it had pushed the Fermi level back.", "At positive charges the search also started with the atom that has lost its H bonded to a neighbouring one. A lower form that none of the starts leads to isn't ruled out.", "The remaining notes are on the crystal's structure and ground state.", "Learned potentials relaxed some other structures of this formula and put them higher, and DFT didn't calculate them, so one may still be lower."], "on_the_method": {"known_error": "This sort of defect wasn't checked systematically, but donors' levels deeper than 0.1 eV were 0.4 eV from measured ones on average, and anion vacancies' 0.6 eV; formation energies were 0.5 eV off for Schottky and Frenkel pairs, nearly all in halides, and a like calculation of neutral oxygen vacancies was 0.8 eV off."}}, "run_times": {"this_property": ["Our DFT code, r²SCAN single point (12 atoms, 48 k-points): 6 s on 4 vCPUs (Intel Xeon).", "Our DFT code, HSE06 single point with band energies (12 atoms, 64 k-points, bands at 1 k-point): 32 s on 16 vCPUs (AMD EPYC).", "Our DFT code, r²SCAN single point with band energies (12 atoms, 108 k-points, bands at 4 k-points): 8 s on 4 vCPUs (Intel Xeon).", "Our DFT code, r²SCAN DFPT Γ-point phonons, permittivity and Born charges with their ground state (12 atoms, 96 k-points, further k-points of its own for the field's response): 24 s on 16 vCPUs (AMD EPYC).", "pydefect, finite-size charge corrections, 29 runs: 1 to 5 s each on 4 vCPUs, summing to 83 s.", "Its runs, timed or not, include those on the perfect crystal, and any on an element, but not those behind its hull of competing phases."]}}